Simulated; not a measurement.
{"formula": "Mg6Cu16Si7", "space_group": "Fm-3m", "property": "phonon spectrum", "method": {"name": "harmonic phonons by finite displacements in r²SCAN", "program": "The DFT code for the forces and phonopy 4.13 for the interpolation, with our own scripts for the force constants and sums", "known_error": "In our tests on crystals that r²SCAN makes metals without moments, the entropy at 298 K was typically 2% from the measured one and at worst 13% too low (13 crystals), the highest optical frequency at Γ, without any longitudinal shift, typically 4% and at worst 14% (14), and the zone's boundary wasn't tested."}, "notes": ["The force constants are from frozen waves at 3 distinct wavevectors, on a superlattice that is at least 16 Å across.", "The electrons are smeared by 0.15 eV, which weakens any anomaly that comes from the Fermi surface.", "The sums over the modes are given whether or not the crystal survives to each temperature, and leave out anharmonicity, thermal expansion and the electrons' part.", "The k-points can move a metal's low modes far: in our tests a denser mesh raised one by half in one metal, and made a large imaginary one real in another.", "An instability that the Fermi surface causes between the calculated wavevectors could be missed, as could a weak one to a uniform strain.", "The Debye temperature is that of a Debye spectrum with the same mean frequency, and can lie far from the usual one, which rests on the sound waves.", "The dispersion's lines are in the reciprocal axes of the conventional cell, and run from Γ up to the wave that doubles the primitive cell. A point with * is interpolated, which is least sure for the lowest branches, and can make a real mode imaginary."], "structure": {"cell": {"a": 11.584}, "sites": [["Mg", "24e", 0.2965, 0, 0], ["Cu", "32f", 0.1201, 0.1201, 0.1201], ["Cu", "32f", 0.3319, 0.3319, 0.3319], ["Si", "4a", 0, 0, 0], ["Si", "24d", 0, 0.25, 0.25]], "relaxed_in": "r²SCAN", "starting_structure": "a measured one from the Crystallography Open Database"}, "values": {"has_imaginary_modes": false, "highest_frequency_cm-1": 410, "optical_frequencies_at_gamma_cm-1": [86, 86, 86, 98, 98, 111, 111, 111, 114, 114, 114, 114, 114, 114, 121, 121, 128, 128, 128, 139, 139, 139, 141, 141, 144, 144, 144, 145, 145, 145, 145, 154, 162, 162, 162, 176, 176, 176, 178, 178, 182, 182, 182, 186, 198, 207, 207, 207, 208, 214, 214, 214, 215, 215, 216, 216, 216, 235, 235, 235, 252, 252, 252, 259, 259, 259, 273, 273, 273, 298, 298, 298, 302, 302, 302, 326, 326, 326, 390, 390, 401, 401, 401, 410], "frequencies_at_zone_boundary_cm-1": {"L": [67, 67, 69, 69, 101, 105, 106, 107, 107, 107, 108, 108, 110, 110, 122, 124, 124, 125, 125, 126, 130, 130, 131, 131, 134, 134, 135, 140, 141, 145, 147, 149, 149, 162, 162, 170, 170, 172, 172, 175, 175, 176, 176, 177, 185, 185, 188, 195, 198, 204, 204, 204, 204, 212, 213, 218, 218, 223, 225, 225, 227, 231, 231, 231, 239, 239, 267, 269, 269, 270, 270, 275, 295, 298, 298, 299, 299, 304, 319, 324, 324, 398, 398, 399, 399, 405, 406], "X": [71, 76, 76, 95, 96, 96, 106, 106, 106, 113, 114, 117, 117, 119, 119, 119, 122, 122, 126, 128, 129, 130, 131, 132, 132, 133, 133, 138, 139, 141, 150, 151, 162, 162, 164, 164, 166, 167, 172, 174, 180, 182, 182, 184, 184, 188, 188, 190, 195, 196, 199, 202, 202, 204, 204, 212, 214, 214, 219, 219, 230, 245, 245, 245, 248, 251, 256, 259, 267, 267, 274, 274, 290, 293, 299, 299, 302, 302, 320, 322, 322, 393, 400, 400, 401, 401, 405]}, "dispersion_cm-1": {"(ζ, 0, 0)": {"ζ = 0": [0, 0, 0, 86, 86, 86, 98, 98, 111, 111, 111, 114, 114, 114, 114, 114, 114, 121, 121, 128, 128, 128, 139, 139, 139, 141, 141, 144, 144, 144, 145, 145, 145, 145, 154, 162, 162, 162, 176, 176, 176, 178, 178, 182, 182, 182, 186, 198, 207, 207, 207, 208, 214, 214, 214, 215, 215, 216, 216, 216, 235, 235, 235, 252, 252, 252, 259, 259, 259, 273, 273, 273, 298, 298, 298, 302, 302, 302, 326, 326, 326, 390, 390, 401, 401, 401, 410], "ζ = 1/2*": [48, 48, 76, 77, 97, 97, 102, 104, 107, 107, 111, 113, 113, 114, 117, 117, 117, 125, 126, 127, 128, 128, 131, 131, 132, 137, 139, 139, 140, 144, 148, 148, 148, 149, 163, 166, 171, 171, 174, 175, 178, 178, 180, 182, 183, 183, 185, 195, 200, 203, 207, 207, 209, 210, 210, 211, 214, 214, 226, 226, 226, 230, 233, 248, 248, 253, 257, 262, 262, 270, 274, 274, 295, 297, 300, 300, 302, 302, 323, 324, 324, 392, 395, 401, 401, 401, 408], "ζ = 1": [71, 76, 76, 95, 96, 96, 106, 106, 106, 113, 114, 117, 117, 119, 119, 119, 122, 122, 126, 128, 129, 130, 131, 132, 132, 133, 133, 138, 139, 141, 150, 151, 162, 162, 164, 164, 166, 167, 172, 174, 180, 182, 182, 184, 184, 188, 188, 190, 195, 196, 199, 202, 202, 204, 204, 212, 214, 214, 219, 219, 230, 245, 245, 245, 248, 251, 256, 259, 267, 267, 274, 274, 290, 293, 299, 299, 302, 302, 320, 322, 322, 393, 400, 400, 401, 401, 405]}, "(ζ, ζ, 0)": {"ζ = 0": [0, 0, 0, 86, 86, 86, 98, 98, 111, 111, 111, 114, 114, 114, 114, 114, 114, 121, 121, 128, 128, 128, 139, 139, 139, 141, 141, 144, 144, 144, 145, 145, 145, 145, 154, 162, 162, 162, 176, 176, 176, 178, 178, 182, 182, 182, 186, 198, 207, 207, 207, 208, 214, 214, 214, 215, 215, 216, 216, 216, 235, 235, 235, 252, 252, 252, 259, 259, 259, 273, 273, 273, 298, 298, 298, 302, 302, 302, 326, 326, 326, 390, 390, 401, 401, 401, 410], "ζ = 1/2*": [56, 66, 83, 87, 92, 99, 99, 106, 106, 111, 111, 112, 113, 114, 117, 119, 124, 124, 125, 126, 128, 130, 130, 132, 133, 135, 135, 139, 143, 145, 149, 151, 153, 155, 158, 169, 170, 171, 172, 173, 177, 179, 181, 182, 184, 185, 188, 194, 198, 201, 201, 202, 207, 210, 212, 213, 217, 224, 224, 226, 228, 228, 228, 239, 245, 251, 260, 263, 269, 270, 274, 275, 294, 298, 298, 300, 301, 302, 321, 322, 324, 395, 397, 399, 401, 403, 407], "ζ = 1": [71, 76, 76, 95, 96, 96, 106, 106, 106, 113, 114, 117, 117, 119, 119, 119, 122, 122, 126, 128, 129, 130, 131, 132, 132, 133, 133, 138, 139, 141, 150, 151, 162, 162, 164, 164, 166, 167, 172, 174, 180, 182, 182, 184, 184, 188, 188, 190, 195, 196, 199, 202, 202, 204, 204, 212, 214, 214, 219, 219, 230, 245, 245, 245, 248, 251, 256, 259, 267, 267, 274, 274, 290, 293, 299, 299, 302, 302, 320, 322, 322, 393, 400, 400, 401, 401, 405]}, "(ζ, ζ, ζ)": {"ζ = 0": [0, 0, 0, 86, 86, 86, 98, 98, 111, 111, 111, 114, 114, 114, 114, 114, 114, 121, 121, 128, 128, 128, 139, 139, 139, 141, 141, 144, 144, 144, 145, 145, 145, 145, 154, 162, 162, 162, 176, 176, 176, 178, 178, 182, 182, 182, 186, 198, 207, 207, 207, 208, 214, 214, 214, 215, 215, 216, 216, 216, 235, 235, 235, 252, 252, 252, 259, 259, 259, 273, 273, 273, 298, 298, 298, 302, 302, 302, 326, 326, 326, 390, 390, 401, 401, 401, 410], "ζ = 1/4*": [38, 38, 73, 83, 83, 93, 105, 105, 109, 109, 109, 113, 113, 113, 116, 116, 116, 124, 124, 125, 129, 129, 132, 132, 134, 138, 138, 140, 143, 145, 148, 148, 151, 153, 153, 165, 165, 173, 175, 175, 176, 178, 178, 180, 183, 183, 185, 198, 203, 203, 204, 210, 211, 212, 212, 216, 216, 219, 220, 220, 228, 232, 232, 247, 247, 247, 260, 262, 262, 273, 273, 275, 298, 298, 299, 301, 301, 301, 322, 325, 325, 393, 393, 401, 401, 402, 409], "ζ = 1/2": [67, 67, 69, 69, 101, 105, 106, 107, 107, 107, 108, 108, 110, 110, 122, 124, 124, 125, 125, 126, 130, 130, 131, 131, 134, 134, 135, 140, 141, 145, 147, 149, 149, 162, 162, 170, 170, 172, 172, 175, 175, 176, 176, 177, 185, 185, 188, 195, 198, 204, 204, 204, 204, 212, 213, 218, 218, 223, 225, 225, 227, 231, 231, 231, 239, 239, 267, 269, 269, 270, 270, 275, 295, 298, 298, 299, 299, 304, 319, 324, 324, 398, 398, 399, 399, 405, 406]}}, "density_of_states": {"bin_width_cm-1": 25, "percent_of_modes": [0, 0, 2, 5, 14, 16, 9, 11, 12, 7, 8, 4, 6, 0, 0, 3, 4]}, "mean_frequency_cm-1": 198, "mean_frequency_by_element_cm-1": {"Mg": 212, "Cu": 154, "Si": 289}, "debye_temperature_of_the_mean_frequency_K": 380, "widest_gap_cm-1": 64, "branch_groups": [{"branches": 72, "range_cm-1": [0, 275], "kinetic_energy_percent": {"Cu": 64, "Mg": 23, "Si": 13}}, {"branches": 6, "range_cm-1": [290, 304], "kinetic_energy_percent": {"Si": 63, "Mg": 19, "Cu": 18}}, {"branches": 3, "range_cm-1": [319, 326], "kinetic_energy_percent": {"Si": 85, "Cu": 15}}, {"branches": 6, "range_cm-1": [390, 410], "kinetic_energy_percent": {"Si": 88, "Cu": 12}}], "zero_point_energy_meV_per_atom": 36.9, "vibrational_free_energy_meV_per_atom": {"50 K": 37, "100 K": 34, "200 K": 19, "298 K": -7, "600 K": -128, "1000 K": -347}, "vibrational_entropy_J_per_K_mol_atoms": {"50 K": 2.0, "100 K": 8.4, "200 K": 20.7, "298 K": 29.4, "600 K": 46.1, "1000 K": 58.6}, "isochoric_heat_capacity_J_per_K_mol_atoms": {"50 K": 5.2, "100 K": 13.8, "200 K": 20.8, "298 K": 22.9, "600 K": 24.4, "1000 K": 24.7}, "isochoric_specific_heat_at_298_K_J_per_g_K": 0.488, "mean_on_site_force_constant_N_per_m": {"Mg": 68, "Cu": 101, "Si": 150}, "rms_displacement_along_one_axis_at_298_K_Å": {"Mg": 0.098, "Cu": 0.086, "Si": 0.078}, "rms_displacement_along_one_axis_at_0_K_Å": {"Mg": 0.06, "Cu": 0.044, "Si": 0.049}}, "ground_state": {"method": "r²SCAN", "program": "dft", "energy_above_hull_meV_per_atom": 0, "magnetic_order": "none"}, "notes_on_the_results": {"notes": ["The zone's boundary is listed only where a wave doubles the cell. The softest mode there has 79% of its kinetic energy on Cu and 14% on Si, and moves the atoms mostly across the wavevector."]}, "run_times": {"this_property": ["r²SCAN single point (29 atoms, 6×6×6 k-mesh): 28 s on 4 vCPUs (AMD EPYC).", "r²SCAN single point, 28 runs: from 51 s (29 atoms, 6×6×6 k-mesh) to 6.2 min (58 atoms, 108 k-points) on 16 vCPUs, summing to 85 min.", "phonopy, phonon spectrum and thermal properties from given force constants (29 atoms): 3 s on 4 vCPUs (AMD EPYC).", "phonopy, phonon density of states from given force constants (29 atoms): 3 s on 4 vCPUs (AMD EPYC).", "phonopy, phonon dispersion from given force constants (29 atoms): 2 s on 4 vCPUs (AMD EPYC).", "Together these used 23 vCPU-hours."]}}